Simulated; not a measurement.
{"film": "borophosphosilicate glass with three B and two P to 14 Si", "guest": "Li", "method": "Plane-wave PAW DFT in our DFT code, at Γ, in fixed periodic cells with one added atom of the guest. Many starts were proposed by a learned potential, and r²SCAN found every structure here, with a cutoff of 330 eV, coarse grids and a held total spin. Energies are single points at those structures, with a free spin and the program's search for lower electronic states, in r²SCAN, r²SCAN+rVV10 and PBEsol at 570 eV, and in HSE06 and DD-PBE0 at 510 eV. (The cutoffs are smooth, and the program's warnings quote their upper ends, 10% higher.) Another method may prefer another site, spin or path than r²SCAN's. DD-PBE0 is PBE0 with 1/ε∞ of exact exchange, here 0.46. A full shell with a wide gap was tested for a magnetic state only in r²SCAN. There is no spin–orbit coupling, and no thermal or zero-point term. A cell's highest filled and lowest empty Kohn–Sham levels are given where they lie at the guest, shifted for its images, which can put them outside the gap.", "cells": "The film is modelled by 5 periodic cells, with no surface, which were chosen from 12 for a low energy and a wide gap. Each was built from chosen groups, with no dangling bond, by Wooten, Winer and Weaire's bond switching on our own rough springs, at a chosen 2.18 g/cm³, so its chemistry is assumed, and a deposited film has more defects. The learned potential PET-MAD-S 1.6 then relaxed each, with or without a brief anneal, and kept whichever of 40 or more local disturbances lowered it, and r²SCAN+rVV10 relaxed it to zero stress. This record uses 2 of them.", "check_against_measurements": "We found no measured energy of solution or charge level to check these against. Ten ions' bonds in silica, two silicate glasses and As₂Se₃ were a mean of 3.7% from those in X-ray absorption, and mostly too long, which missed our mark of 3%. The measured ions have compensating charges nearby, which these lack, and six are in a glass of another composition.", "known_errors": "Cells scatter by a median 0.14 eV, and in 10 trials another seed's first search moved the stablest energy by a mean of 0.15 eV (each about 6% of a typical one), and at worst by 0.65 eV. In cells four times as large, 9 energies at charge +1 moved by a mean of 0.02 eV (about 1%), 16 at +2 by 0.10 eV (2%), and 10 at higher charges by 0.25 eV (5%), and at worst by 0.53 eV. About a tenth of charged sites have a potential that is centred away from the guest, and can be further off. VASP's r²SCAN, at the same structures, differed from 21 energies of solution by a mean of 0.04 eV (1.5%). A search twice as hard found a site over 0.1 eV lower for 16 of 81 charges, and ended that much higher for 3. Real films have rarer and deeper sites, and other defects, than a few small cells do, and their density may differ.", "film_alone": {"atoms_in_a_cell": {"Si": 28, "B": 6, "P": 4, "O": 75}, "density_g_per_cm3": 2.26, "r²SCAN_permittivity_at_Γ_as_a_median_of_three_cells": {"static": 3.95, "optical": 2.19}, "gap_at_Γ_eV": {"r²SCAN": 5.89, "r²SCAN+rVV10": 5.76, "PBEsol": 5.25, "HSE06": 7.01, "DD-PBE0": 9.91}}, "definitions": "An energy of solution is that of moving one atom from its own crystal (bcc Li, relaxed in each semilocal method on a dense mesh), or from the vacuum, to the lowest site found in a cell. Any electrons go to or from the middle of that method's gap. A real contact sets another Fermi level, and each eV higher adds the charge × 1 eV, so a negative energy needn't mean that the metal dissolves. A charge is the whole cell's, and needn't be the guest's oxidation state. Its images are corrected by Kumagai and Oba's scheme. Charges from 0 to +1 were tried. A learned potential relaxed over 100 starts in a cell, in its voids and its bonds, and at each charge r²SCAN relaxed the lowest few and some others. The guest replaces no atom, so a slow reaction with the film could end lower. A charge has values only if r²SCAN leaves no loose electron, hole or spin in the film in at least half of the cells, though the film's own bonds may take up or give a pair of electrons. A level under 0 or over the gap lies in a band. Two of the film's atoms count as bonded up to 0.33 Å over their covalent radii's sum, unless both are Si, Ge, B or P and they share two or more N, O or C neighbours. A bond is listed as broken or made only if their distance also changes by over 0.5 Å, and a metal's contacts with metals, Si or Ge aren't listed.", "stablest_charge_at_mid-gap": {"r²SCAN": "+1", "r²SCAN+rVV10": "+1", "PBEsol": "+1", "HSE06": "+1", "DD-PBE0": "+1"}, "its_mean_energy_of_solution_eV": {"from_its_crystal": {"r²SCAN": -2.48, "r²SCAN+rVV10": -2.58, "PBEsol": -2.35}, "from_the_free_atom": {"r²SCAN": -4.06, "r²SCAN+rVV10": -4.2, "PBEsol": -4.03, "HSE06": -4.27, "DD-PBE0": -4.71}}, "references'_moments_μB": {"the_free_atom": 1.0}, "methods_agree_on": {"the_sign_from_its_crystal": true, "the_sign_from_the_free_atom": true}, "by_charge": {"+1": {"mean_from_its_crystal_eV": {"r²SCAN": -2.48, "r²SCAN+rVV10": -2.58, "PBEsol": -2.35}, "mean_from_the_free_atom_eV": {"r²SCAN": -4.06, "r²SCAN+rVV10": -4.2, "PBEsol": -4.03, "HSE06": -4.27, "DD-PBE0": -4.71}, "r²SCAN_lowest_sites": {"cell 1": {"from_its_crystal_eV": -2.6, "charge_correction_in_that_eV": 0.42, "film's_bonds_changed": "none", "neighbours_Å": "O 1.89, O 1.89, O 2.17", "guest's_Bader_charge_e": 0.93, "cell's_moment_μB": 0, "atoms_within_3.6_Å_of_the_guest_xyz": "O 0.65 -1.46 1.01; O -0.26 1.44 -1.20; O -1.57 -1.26 -0.82; O 0.62 -1.65 -2.18; Si -0.96 -1.52 -2.32; P 0.51 -2.92 1.07; Si -2.14 -2.45 0.15; O 3.11 1.16 -0.01; P -0.73 2.55 -2.05; O 2.91 -1.26 -1.13; O -2.59 -1.82 1.55; O -1.29 -0.29 -3.30; O -0.84 -3.44 0.44"}, "cell 2": {"from_its_crystal_eV": -2.37, "charge_correction_in_that_eV": 0.43, "film's_bonds_changed": "none", "neighbours_Å": "O 1.84, O 1.93, O 2.21", "guest's_Bader_charge_e": 0.92, "cell's_moment_μB": 0, "atoms_within_3.6_Å_of_the_guest_xyz": "O 0.19 -1.04 -1.51; O 0.50 1.85 -0.25; O -1.46 -1.08 1.26; P 1.35 2.14 -1.42; O -2.93 0.54 -0.13; Si -2.64 0.08 1.38; O 2.33 0.93 -1.62; P 0.91 -1.88 -2.48; O -1.83 1.36 -2.32; Si -1.85 -2.63 0.89; O 0.12 0.55 3.32; O -2.13 1.29 2.28; Si -2.91 1.73 -1.19"}}}}, "charges_with_no_value": {"0": "In r²SCAN an electron lies in the film, away from the guest, in most or all of the cells."}, "run_times": ["the guest's starting places, by geometry alone, 2 runs: 12 to 15 s each on 4 vCPUs (AMD EPYC).", "relaxations with a learned potential, and not DFT, 8 runs (114 atoms): 7 to 39 s each on one shared H100.", "relaxations at each charge, in r²SCAN at the searches' cutoff, in our DFT code, 2 runs (114 atoms): 834 to 1,308 s each on 8 vCPUs (AMD EPYC).", "single points in r²SCAN, then r²SCAN+rVV10, then PBEsol, with the search for lower states, in our DFT code, 4 runs (113 to 114 atoms): 68 to 239 s each on 8 vCPUs (AMD EPYC, Intel Xeon).", "single points in HSE06, then DD-PBE0, with the search for lower states, in our DFT code, 2 runs (113 atoms): 15 to 17 s each on one H200.", "single points in HSE06, then DD-PBE0, with the search for lower states, in our DFT code, 2 runs (114 atoms): 126 to 266 s each on 16 vCPUs (AMD EPYC, Intel Xeon).", "relaxations of the film with the guest taken out, in r²SCAN at the searches' cutoff, in our DFT code, 2 runs (113 atoms): 109 to 131 s each on 4 vCPUs (Intel Xeon).", "the free atom in r²SCAN, in our DFT code (1 atoms): 29 s on 8 vCPUs (AMD EPYC).", "the free atom in r²SCAN+rVV10, in our DFT code (1 atoms): 35 s on 8 vCPUs (AMD EPYC).", "the free atom in PBEsol, in our DFT code (1 atoms): 17 s on 8 vCPUs (AMD EPYC).", "the free atom in HSE06, in our DFT code (1 atoms): 22 s on 8 vCPUs (AMD EPYC).", "the free atom in DD-PBE0, in our DFT code (1 atoms): 38 s on 8 vCPUs (Intel Xeon).", "the guest's own crystal, relaxed in r²SCAN, in our DFT code (1 atoms): 8 s on 8 vCPUs (AMD EPYC).", "the guest's own crystal, relaxed in r²SCAN+rVV10, in our DFT code (1 atoms): 10 s on 8 vCPUs (AMD EPYC).", "the guest's own crystal, relaxed in PBEsol, in our DFT code (1 atoms): 7 s on 8 vCPUs (AMD EPYC)."]}